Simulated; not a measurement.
{"formula": "Y(IO3)3", "space_group": "P2_1/c", "property": "relaxed structure and formation energy", "method": {"name": "r²SCAN", "program": "our DFT code", "known_error": "On oxides and halides in our tests, it missed measured formation enthalpies by 0.07 eV per atom and volumes by 1% on average. Its competing phases and elements may have used any of our builds. Put on one zero, their energies agreed within 0.13 meV per atom in nine of ten, but about one magnetic run in fifty ended in another state."}, "notes": ["A learned potential took the relaxation's first steps, and DFT finished it. No distortion of lower symmetry was looked for, except any that an order of spins or orbitals brings, so the crystal may be unstable against one.", "The values with spin–orbit coupling rest on a further run, with no atom moved. All the others leave it out. In our tests on six compounds, our DFT code and VASP differed by 0.01 eV per atom on average in the coupling's effect on the formation energy.", "The hull is built from a list of measured and predicted phases of these elements, in the same method. Most of those were relaxed by a learned potential and then loosely by DFT, which in a few left the potential's cell as it was.", "In our tests the cohesive energies of 22 transition metals missed by 0.4 eV per atom on average, and a compound carries its elements' errors in proportion.", "A label such as I1 counts that element's sites, in the structure's order.", "The relaxed crystal is itself among the listed phases, one from the Materials Project.", "The gap in r²SCAN is typically 20 to 30% too narrow, by our tests."], "values": {"formation_energy_eV_per_atom": -1.053, "energy_above_hull_meV_per_atom": 0, "cohesive_energy_eV_per_atom": 3.63, "band_gap_eV": 3.98, "gap_is_direct": false, "least_direct_gap_eV": 4.04, "density_g_per_cm3": 5.1, "volume_Å3_per_atom": 15.36, "magnetic_order": "none", "formation_energy_with_spin_orbit_eV_per_atom": -1.038, "band_gap_with_spin_orbit_eV": 3.93, "least_direct_gap_with_spin_orbit_eV": 3.99, "dimensions_of_bonding": 3, "is_polar": false, "nearest_neighbours_Å": {"I–O": 1.79, "Y–O": 2.24}, "neighbours": {"Y": "8 O at 2.24 to 2.53 Å", "I1, I2 and I3": "3 O at 1.79 to 1.83 Å [IO₃ trigonal pyramid]", "O1, O2, O3, O4, O5, O6 and O7": "1 I at 1.80 to 1.83 Å and 1 Y at 2.27 to 2.53 Å", "O8": "1 I at 1.81 Å", "O9": "1 I at 1.79 Å and 1 Y at 2.24 Å"}, "lowest_mixture_of_other_formulas": [{"formula": "I2O5", "space_group": "P2_1/c", "share_of_atoms": 0.682, "formation_energy_eV_per_atom": -0.221, "structure_is_from": "the Materials Project"}, {"formula": "Y3IO8", "space_group": "P2_1/c", "share_of_atoms": 0.308, "formation_energy_eV_per_atom": -2.652, "structure_is_by_analogy": true}, {"formula": "I2", "share_of_atoms": 0.01}], "energy_above_that_mixture_meV_per_atom": -86}, "measured": ["Measured on Y(IO3)3 (phase not stated): density 5.26 g/cm³ (calculated X-ray density)."], "structure": {"cell": {"a": 7.081, "b": 8.549, "c": 13.372, "beta": 99.4}, "sites": [["Y", "4e", 0.1702, 0.243, 0.1453], ["I", "4e", 0.164, 0.7048, 0.1106], ["I", "4e", 0.2686, 0.0239, 0.8893], ["I", "4e", 0.3304, 0.5441, 0.8561], ["O", "4e", 0.0209, 0.5272, 0.3889], ["O", "4e", 0.0316, 0.1672, 0.4913], ["O", "4e", 0.1509, 0.696, 0.8232], ["O", "4e", 0.1491, 0.5249, 0.1809], ["O", "4e", 0.2226, 0.211, 0.8237], ["O", "4e", 0.3225, 0.0831, 0.02], ["O", "4e", 0.3382, 0.0311, 0.23], ["O", "4e", 0.3659, 0.6637, 0.0476], ["O", "4e", 0.4672, 0.1711, 0.639]], "relaxed_in": "r²SCAN", "before_relaxation": {"source": "a calculated one from the Materials Project", "space_group": "P2_1/c", "cell": {"a": 7.052, "b": 8.45, "c": 13.28, "beta": 99.64}, "sites": [["Y", "4e", 0.1724, 0.2424, 0.1449], ["I", "4e", 0.1661, 0.7086, 0.1121], ["I", "4e", 0.271, 0.0204, 0.8889], ["I", "4e", 0.3304, 0.5414, 0.8583], ["O", "4e", 0.0197, 0.5248, 0.3876], ["O", "4e", 0.0327, 0.1679, 0.4894], ["O", "4e", 0.1492, 0.6951, 0.8239], ["O", "4e", 0.1538, 0.526, 0.1831], ["O", "4e", 0.2289, 0.2117, 0.8242], ["O", "4e", 0.3233, 0.0778, 0.0216], ["O", "4e", 0.3416, 0.0299, 0.2302], ["O", "4e", 0.3663, 0.6643, 0.0467], ["O", "4e", 0.4681, 0.1722, 0.6356]]}}, "notes_on_the_results": {"notes": ["Through its 8 O, Y shares corners with 8 I. Through its 3 O, I1 shares corners with 2 Y. Through their 3 O, I2 and I3 each share corners with 3 Y.", "The formation energy is relative to hcp Y (ferromagnetic in r²SCAN, unlike the real metal; the moments lower that metal by about 40 meV per Y atom), solid I₂ and O₂ molecules.", "Another structure of this formula, one from the Materials Project in space group P2_1/c too, lies 5 meV per atom below the crystal, which counts as a tie, and has nearly the same volume.", "No moments survive from a start with parallel spins.", "The band gap is indirect, from the zone-boundary point k = (0.5, 0, 0) to a point near k = (0.34, 0.38, −0.21). The least direct gap lies at a point near k = (0.48, 0.03, −0.12). Here k is in the reciprocal axes of the conventional cell."]}, "run_times": {"relaxation_and_ground_state": ["The learned potential PET-MAD, first guess at the structure, which DFT may not use (52 atoms): 13 s on 4 vCPUs (AMD EPYC).", "Our DFT code, r²SCAN single point, 3 runs (52 atoms): from 26 s (18 k-points, spin-polarised) to 43 s (60 k-points) on 16 vCPUs (Intel Xeon), summing to 98 s.", "Our DFT code, r²SCAN relaxation (52 atoms, 18 k-points, 7 steps): 24 s on 16 vCPUs (Intel Xeon).", "Our DFT code, r²SCAN single point with band energies, 4 runs (52 atoms, 18 k-points): from 23 s (bands at 42 k-points) to 52 s (bands at 44 k-points) on 16 vCPUs, summing to 2.5 min.", "Our DFT code, r²SCAN+SOC single point with band energies (52 atoms, 12 k-points, bands at 15 k-points): 1.8 min on 16 vCPUs (Intel Xeon).", "Together these used 1.7 vCPU-hours."]}}